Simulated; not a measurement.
{"formula": "MnNiCu2", "space_group": "I4/mmm", "property": "magnetic ground state among collinear orders", "method": {"name": "r²SCAN", "program": "dft", "known_error": "On metals of V to Ni other than oxides and halides in our tests, it told rightly whether a magnet has a net moment or is an antiferromagnet in 82 of 96, made strong magnets' net moments 14% too large on average, and gave moments to 13 of 22 that have no magnetic order. Its competing phases and elements may have used any of our builds. Put on one zero, their energies agreed within 0.13 meV per atom in nine of ten, but about one magnetic run in fifty ended in another state."}, "notes": ["The moments are spins alone, and a site's is that within a sphere whose radius is about 0.4 of its atom's shortest bond.", "Moments that are too large can reverse the polarisation's sign, as they do in iron.", "In our tests r²SCAN made most magnetic metals' net moments too large, a few by over half. A weak moment can be several times too large, and even a large one may not be real."], "caution": "Some of these results are doubtful; see the notes after them.", "values": {"magnetic_order": "ferromagnetic", "kind_of_order_is_decided_in_this_method": true, "net_moment_μB_per_formula_unit": 4.39, "magnetisation_T": 1.08, "site_moments_μB": {"Mn": 3.72, "Ni": 0.5, "Cu": 0.08}, "spin_polarisation_at_fermi_level_percent": -23, "list_of_orders": [{"order": "parallel spins", "energy_meV_per_magnetic_atom": 0}, {"order": "spins opposed in none of the Mn–Mn pairs at 3.55 Å and half at 4.51 Å", "energy_meV_per_magnetic_atom": 39}, {"order": "spins opposed in none of the Mn–Mn pairs at 3.55 Å and all at 4.51 Å", "energy_meV_per_magnetic_atom": 40}, {"order": "spins opposed in half of the Mn–Mn pairs at 3.55 Å and 1/4 at 4.51 Å", "energy_meV_per_magnetic_atom": 112}, {"order": "spins opposed in all of the Mn–Mn pairs at 3.55 Å and half at 4.51 Å", "energy_meV_per_magnetic_atom": 191}]}, "structure": {"cell": {"a": 3.545, "c": 7.512}, "sites": [["Mn", "2a", 0, 0, 0], ["Ni", "2b", 0, 0, 0.5], ["Cu", "4d", 0, 0.5, 0.25]], "relaxed_in": "r²SCAN", "starting_structure": "a calculated one from the Alexandria database"}, "ground_state": {"method": "r²SCAN", "program": "dft", "energy_above_hull_meV_per_atom": 64}, "notes_on_the_results": {"notes": ["By their coarse meshes of k-points, the list's energies can be several meV off.", "The polarisation is averaged over about 0.1 eV, and is negative since it favours the minority spin.", "This is the lowest state found from eight collinear starts. The list's distances and energies, per Mn, are from rougher runs with fewer k-points, on the structure relaxed from parallel spins. With the two compared states relaxed and with the full k-points, the best other state (spins opposed in none of the pairs at 3.55 Å and all at 4.51 Å) lies 33 meV per Mn higher. The list leaves out further states, from +165 up."]}}